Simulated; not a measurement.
{"formula": "Sb", "space_group": "Cmce", "property": "orbital make-up of the electronic states", "method": {"name": "r²SCAN+rVV10, with Löwdin's projections of the states", "program": "our DFT code", "known_error": "In our tests on 61 crystals, our DFT code and VASP agreed within 0.05 eV on a centre and 1 point on a share nine times in ten, but another choice of orbitals often changes a share by 10 to 60% of itself, and typically moves a centre by 0.1 eV, or by 0.3 for an early metal's d and 0.7 for a metal's p."}, "notes": ["Our DFT code projects the states on free atoms' orbitals, made orthogonal by Löwdin's method, and our own script averages over energy, so counts and shares are approximate.", "A shell's centre is the mean energy of the middle 80% of its filled states, over all its element's atoms, and its marks are the means around their 10% and 90% points. Its count includes its share of the bonds, so a formally empty shell has one too.", "Energies are from the Fermi level, and states are counted down to −17 eV. A shell may have gaps between its marks, so its centre is a mean and needn't be a level. Weight in a distant band can pull a mark far out, and the centre too.", "Densities of states are of both spins, and are converged to about 5%, except beside narrow peaks and in dips. Those at the Fermi level are averaged over about 0.1 eV, so beside a steep edge they take in its tail.", "The rest of the states lies in shells that aren't named, such as most elements' outer s, or in no orbital, as between the atoms.", "These states are calculated without spin–orbit coupling, which would split Sb 5p."], "caution": "The crystal's structure or ground state is in some doubt; see the notes after the results.", "structure": {"cell": {"a": 4.29, "b": 12.311, "c": 4.835}, "sites": [["Sb", "8f", 0, 0.1145, 0.0498]], "relaxed_in": "r²SCAN+rVV10", "starting_structure": "a calculated one from the Alexandria database"}, "values": {"filled_shells": {"Sb 5s": {"electrons_per_atom": 1.8, "centre_eV": -9.11, "lower_mark_eV": -11.7, "upper_mark_eV": -3.9}, "Sb 5p": {"electrons_per_atom": 3.2, "centre_eV": -2.98, "lower_mark_eV": -7.7, "upper_mark_eV": -1.0}}, "states_at_the_fermi_level_per_eV_per_atom": 0.085, "mean_states_per_eV_per_atom_in_ranges_from_the_fermi_level": {"−1.5 to 0 eV": 0.49, "−0.3 to 0 eV": 0.13, "0 to 0.3 eV": 0.06, "0 to 1.5 eV": 0.36}, "shares_at_the_fermi_level_percent": {"Sb 5p": 84, "Sb 5s": 13, "the rest": 3}, "states_at_the_fermi_level_per_eV_per_atom_of_its_element": {"Sb 5s": 0.012, "Sb 5p": 0.071}}, "ground_state": {"method": "r²SCAN+rVV10", "program": "our DFT code", "energy_above_hull_meV_per_atom": 39, "magnetic_order": "none"}, "notes_on_the_results": {"notes": ["Within 1.5 eV of the Fermi level the density of states, per eV and atom and averaged over about 0.1 eV, is highest (0.98) at the lower end of that range. Within 1.5 eV of the Fermi level it is lowest (0.057) at +0.15 eV.", "The remaining notes are on the crystal's structure and ground state.", "Another structure of this formula, a measured one (COD 9009655) in space group R-3m, lies 38 meV per atom below the crystal."]}, "run_times": {"this_property": ["Our DFT code, r²SCAN+rVV10 single point with density of states (4 atoms, 648 k-points, 3,584-point k-mesh for the density of states): 17 s on 16 vCPUs (AMD EPYC)."]}}